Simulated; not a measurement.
{"formula": "CuHg(SeO3)2", "space_group": "P2_1/c", "property": "formation and cohesive energy", "units": {"formation energy": "eV per atom", "cohesive energy": "eV per atom"}, "notes": ["The measured volume is a single paper's, mostly at room temperature, and other papers' can differ from it by 1 or 2%.", "These energies are for 0 K, without zero-point motion, and without spin–orbit coupling unless their method names it.", "The starting structure is a measured one from the Crystallography Open Database, with 40 atoms in the primitive cell.", "The ground states with a U are in r²SCAN+U (U = 3 eV on Cu).", "Each ground state has the lowest of a few collinear magnetic orders, which needn't be the real crystal's.", "A method without structure_from relaxed the crystal itself. Its time sums all of its runs on this crystal, with any search of magnetic orders. A method with structure_from starts from that ground state, whose runs its time leaves out, and so does one with relaxed_again_from, which then relaxes the crystal by its own method. Runs on elements and free atoms, which many crystals share, are mostly left out too. Machines differ, so like runs' times can differ severalfold. K-points are counted before symmetry."], "caution": "Some of these results are doubtful; see the notes after them.", "calculated": {"the local density approximation": [{"method": "LDA", "program": "our DFT code", "notes": ["Its PAW files were made for PBE, and in tests two programs' LDA formation energies typically differed by 0.01 eV per atom, and by 0.02 in oxides."], "values": {"formation energy": -0.875}, "volume_above_measured_percent": -5.4, "magnetic_order": "antiferromagnetic", "vCPU_hours": 4.4, "longest_run": "Our DFT code, LDA single point with band energies (80 atoms, 42 k-points, bands at 29 k-points, spin-polarised): 3.1 min on 16 vCPUs (Intel Xeon)"}], "GGAs": [{"method": "BLYP", "program": "our DFT code", "caution": "Some of these results are doubtful; see the notes after them.", "values": {"formation energy": -0.621}, "volume_above_measured_percent": 205.8, "magnetic_order": "antiferromagnetic", "vCPU_hours": 25, "longest_run": "Our DFT code, BLYP relaxation (80 atoms, 12 k-points, spin-polarised, 27 steps): 19 min on 16 vCPUs (Intel Xeon)"}, {"method": "PBE", "program": "VASP 6.6.1", "caution": "Some of these results are doubtful; see the notes after them.", "values": {"formation energy": -0.648}, "volume_above_measured_percent": 23.5, "magnetic_order": "antiferromagnetic", "notes_on_the_results": {"notes": ["Its formation energy is from fcc Cu (space group Fm-3m), simple cubic Hg (space group Pm-3m, not its usual form), trigonal Se (space group P3_121) and O₂ molecules."]}}, {"method": "PBE", "program": "our DFT code", "caution": "Some of these results are doubtful; see the notes after them.", "values": {"formation energy": -0.651}, "volume_above_measured_percent": 22.8, "magnetic_order": "antiferromagnetic", "vCPU_hours": 7.2, "longest_run": "Our DFT code, PBE relaxation (80 atoms, 16 k-points, spin-polarised, 15 steps): 3.2 min on 16 vCPUs (AMD EPYC)"}, {"method": "PBEsol", "program": "our DFT code", "values": {"formation energy": -0.699}, "volume_above_measured_percent": 1.2, "magnetic_order": "antiferromagnetic", "vCPU_hours": 5.0, "longest_run": "Our DFT code, PBEsol single point with band energies (80 atoms, 36 k-points, bands at 74 k-points, spin-polarised): 5.9 min on 16 vCPUs (Intel Xeon)"}, {"method": "PBEsol", "program": "VASP 6.6.1", "values": {"formation energy": -0.698}, "volume_above_measured_percent": 1.3, "magnetic_order": "antiferromagnetic"}, {"method": "revPBE", "program": "our DFT code", "caution": "Some of these results are doubtful; see the notes after them.", "values": {"formation energy": -0.54}, "volume_above_measured_percent": 65.9, "magnetic_order": "antiferromagnetic", "vCPU_hours": 8.5, "longest_run": "Our DFT code, revPBE relaxation (40 atoms, 36 k-points, spin-polarised, 17 steps): 5.7 min on 16 vCPUs (Intel Xeon)"}, {"method": "RPBE", "program": "our DFT code", "caution": "Some of these results are doubtful; see the notes after them.", "values": {"formation energy": -0.536}, "volume_above_measured_percent": 59.3, "magnetic_order": "antiferromagnetic", "vCPU_hours": 5.9, "longest_run": "Our DFT code, RPBE single point with band energies (40 atoms, 48 k-points, bands at 25 k-points, spin-polarised): 3.0 min on 16 vCPUs (Intel Xeon)", "notes_on_the_results": {"notes": ["Its formation energy is from fcc Cu (space group Fm-3m), fcc Hg (space group Fm-3m, not its usual form), trigonal Se (space group P3_121) and O₂ molecules."]}}], "GGAs with dispersion forces": [{"method": "BEEF-vdW", "program": "VASP 6.6.1", "values": {"formation energy": -0.617}, "volume_above_measured_percent": 12.9, "magnetic_order": "antiferromagnetic", "notes_on_the_results": {"notes": ["Its formation energy is from fcc Cu (space group Fm-3m), fcc Hg (space group Fm-3m, not its usual form; BEEF-vdW hardly binds mercury, so this is a much expanded insulator, and not the metal), trigonal Se (space group P3_121) and O₂ molecules."]}}, {"method": "optB86b-vdW", "program": "VASP 6.6.1", "values": {"formation energy": -0.726}, "volume_above_measured_percent": 1.3, "magnetic_order": "antiferromagnetic"}, {"method": "optB88-vdW", "program": "VASP 6.6.1", "values": {"formation energy": -0.756}, "volume_above_measured_percent": 2.8, "magnetic_order": "antiferromagnetic"}, {"method": "PBE+D3", "program": "our DFT code", "values": {"formation energy": -0.655}, "volume_above_measured_percent": 2.8, "magnetic_order": "antiferromagnetic", "vCPU_hours": 4.1, "longest_run": "Our DFT code, PBE+D3 single point with band energies (80 atoms, 36 k-points, bands at 89 k-points, spin-polarised): 3.2 min on 16 vCPUs (AMD EPYC)"}, {"method": "rev-vdW-DF2", "program": "VASP 6.6.1", "values": {"formation energy": -0.716}, "volume_above_measured_percent": 2.2, "magnetic_order": "antiferromagnetic"}, {"method": "revPBE+D3", "program": "our DFT code", "values": {"formation energy": -0.557}, "volume_above_measured_percent": 2.3, "magnetic_order": "antiferromagnetic", "vCPU_hours": 4.4, "longest_run": "Our DFT code, revPBE+D3 single point with band energies (80 atoms, 36 k-points, bands at 89 k-points, spin-polarised): 3.2 min on 16 vCPUs (AMD EPYC)"}, {"method": "rVV10", "program": "VASP 6.6.1", "values": {"formation energy": -0.74}, "volume_above_measured_percent": 4.1, "magnetic_order": "antiferromagnetic"}, {"method": "vdW-DF-cx", "program": "VASP 6.6.1", "values": {"formation energy": -0.685}, "volume_above_measured_percent": 0.3, "magnetic_order": "antiferromagnetic"}, {"method": "vdW-DF2", "program": "VASP 6.6.1", "values": {"formation energy": -0.727}, "volume_above_measured_percent": 12.5, "magnetic_order": "antiferromagnetic", "notes_on_the_results": {"notes": ["Its formation energy is from fcc Cu (space group Fm-3m), fcc Hg (space group Fm-3m, not its usual form), trigonal Se (space group P3_121) and O₂ molecules."]}}, {"method": "vdW-DF3-opt2", "program": "VASP 6.6.1", "values": {"formation energy": -0.743}, "volume_above_measured_percent": 1.1, "magnetic_order": "antiferromagnetic"}], "meta-GGAs": [{"method": "LAK", "program": "VASP 6.6.1", "values": {"formation energy": -0.805}, "volume_above_measured_percent": 5.3, "magnetic_order": "antiferromagnetic, undecided", "notes_on_the_results": {"notes": ["Its formation energy is from fcc Cu (space group Fm-3m), fcc Hg (space group Fm-3m, not its usual form), trigonal Se (space group P3_121) and O₂ molecules."]}}, {"method": "MS2", "program": "VASP 6.6.1", "values": {"formation energy": -0.708}, "volume_above_measured_percent": 2.9, "magnetic_order": "antiferromagnetic"}, {"method": "revTPSS", "program": "VASP 6.6.1", "notes": ["In our tests this functional took one or more elements, which it isn't run on, to energies that seem too low by over 0.1 eV per atom. A compound could do the same."], "values": {"formation energy": -0.622}, "volume_above_measured_percent": 3.7, "magnetic_order": "antiferromagnetic"}, {"method": "r²SCAN", "program": "our DFT code", "values": {"formation energy": -0.748, "cohesive energy": 3.39}, "volume_above_measured_percent": 2.2, "magnetic_order": "antiferromagnetic", "vCPU_hours": 4.9, "longest_run": "Our DFT code, r²SCAN single point with band energies (80 atoms, 36 k-points, bands at 34 k-points, spin-polarised): 2.5 min on 16 vCPUs (AMD EPYC)"}, {"method": "r²SCAN", "program": "VASP 6.6.1", "values": {"formation energy": -0.752, "cohesive energy": 3.38}, "volume_above_measured_percent": 2.1, "magnetic_order": "antiferromagnetic"}, {"method": "r²SCAN+D3", "program": "our DFT code", "values": {"formation energy": -0.758}, "volume_above_measured_percent": -0.5, "magnetic_order": "antiferromagnetic", "vCPU_hours": 4.4, "longest_run": "Our DFT code, r²SCAN+D3 single point with band energies (80 atoms, 36 k-points, bands at 34 k-points, spin-polarised): 2.9 min on 16 vCPUs (Intel Xeon)"}, {"method": "r²SCAN+D4", "program": "our DFT code", "values": {"formation energy": -0.774}, "volume_above_measured_percent": -0.2, "magnetic_order": "antiferromagnetic", "vCPU_hours": 4.1, "longest_run": "Our DFT code, r²SCAN+D4 single point with band energies (80 atoms, 36 k-points, bands at 34 k-points, spin-polarised): 3.2 min on 16 vCPUs (Intel Xeon)"}, {"method": "r²SCAN+rVV10", "program": "our DFT code", "values": {"formation energy": -0.787, "cohesive energy": 3.52}, "volume_above_measured_percent": -1.3, "magnetic_order": "antiferromagnetic", "vCPU_hours": 4.3, "longest_run": "Our DFT code, r²SCAN+rVV10 single point with band energies (80 atoms, 36 k-points, bands at 20 k-points, spin-polarised): 4.0 min on 16 vCPUs (Intel Xeon)"}, {"method": "SCAN", "program": "VASP 6.6.1", "values": {"formation energy": -0.772}, "volume_above_measured_percent": 1.3, "magnetic_order": "ferromagnetic, undecided"}, {"method": "r²SCAN+rVV10, corrected for spin–orbit coupling", "program": "our DFT code", "structure_from": "r²SCAN+rVV10", "spin_orbit_shift_from": {"formation energy": "r²SCAN+rVV10+SOC in our DFT code"}, "values": {"formation energy": -0.781}, "vCPU_hours": 21, "longest_run": "Our DFT code, r²SCAN+rVV10+SOC single point with band energies (80 atoms, 6 k-points, bands at 11 k-points): 79 min on 16 vCPUs (Intel Xeon)"}, {"method": "r²SCAN, corrected for spin–orbit coupling", "program": "our DFT code", "structure_from": "r²SCAN", "spin_orbit_shift_from": {"formation energy": "r²SCAN+SOC in our DFT code"}, "values": {"formation energy": -0.742}, "vCPU_hours": 12, "longest_run": "Our DFT code, r²SCAN+SOC single point with band energies (80 atoms, 6 k-points, bands at 11 k-points): 45 min on 16 vCPUs (AMD EPYC)"}], "functionals with a Hubbard U": [{"method": "r²SCAN+U", "program": "our DFT code", "is_fitted_to_such_measurements": true, "notes": ["The reference energies of O₂, F₂, Cl₂ and each metal with a U, and most values of U, were fitted to measured formation enthalpies, which may have included this crystal's."], "values": {"formation energy": -0.838}, "volume_above_measured_percent": 2.1, "magnetic_order": "antiferromagnetic", "vCPU_hours": 13, "longest_run": "Our DFT code, r²SCAN+U search for the lowest filling of the orbitals (40 atoms, 4 k-points, spin-polarised, light settings): 11 min on 4 vCPUs (Intel Xeon)"}, {"method": "r²SCAN+U, corrected for spin–orbit coupling", "program": "our DFT code", "structure_from": "r²SCAN+U", "spin_orbit_shift_from": {"formation energy": "r²SCAN+U+SOC in our DFT code"}, "is_fitted_to_such_measurements": true, "notes": ["The reference energies of O₂, F₂, Cl₂ and each metal with a U, and most values of U, were fitted to measured formation enthalpies, which may have included this crystal's."], "values": {"formation energy": -0.832}, "vCPU_hours": 10, "longest_run": "Our DFT code, r²SCAN+U+SOC single point with band energies (80 atoms, 6 k-points, bands at 11 k-points): 19 min on 32 vCPUs (AMD EPYC)"}], "hybrid functionals": [{"method": "B3LYP", "program": "our DFT code", "caution": "Some of these results are doubtful; see the notes after them.", "values": {"formation energy": -0.685}, "volume_above_measured_percent": 23.3, "magnetic_order": "antiferromagnetic, undecided", "vCPU_hours": 27, "longest_run": "Our DFT code, B3LYP single point (80 atoms, 2 k-points, spin-polarised): 17 min on 32 vCPUs (Intel Xeon)"}, {"method": "HSE06", "program": "our DFT code", "values": {"formation energy": -0.695}, "volume_above_measured_percent": 6.9, "magnetic_order": "antiferromagnetic", "vCPU_hours": 15, "longest_run": "Our DFT code, HSE06 single point (80 atoms, 2 k-points, spin-polarised): 8.0 min on 32 vCPUs (AMD EPYC)"}, {"method": "HSE06+D3", "program": "our DFT code", "values": {"formation energy": -0.692}, "volume_above_measured_percent": -1.3, "magnetic_order": "antiferromagnetic, undecided", "vCPU_hours": 18, "longest_run": "Our DFT code, HSE06 single point with band energies (80 atoms, 4 k-points, bands at 2 k-points, spin-polarised): 7.7 min on 32 vCPUs (Intel Xeon)"}, {"method": "HSEsol", "program": "our DFT code", "values": {"formation energy": -0.745}, "volume_above_measured_percent": -0.5, "magnetic_order": "antiferromagnetic, undecided", "vCPU_hours": 94, "longest_run": "Our DFT code, HSEsol single point with band energies (80 atoms, 4 k-points, bands at 1 k-point, spin-polarised): 67 min on 32 vCPUs (AMD EPYC)"}, {"method": "PBE0", "program": "our DFT code", "values": {"formation energy": -0.702}, "volume_above_measured_percent": 5.6, "magnetic_order": "antiferromagnetic, undecided", "vCPU_hours": 19, "longest_run": "Our DFT code, PBE0 single point (80 atoms, 2 k-points, spin-polarised): 12 min on 32 vCPUs (AMD EPYC)"}, {"method": "r²SCAN0", "program": "our DFT code", "values": {"formation energy": -0.784}, "volume_above_measured_percent": 0.5, "magnetic_order": "antiferromagnetic, undecided", "vCPU_hours": 25, "longest_run": "Our DFT code, r²SCAN0 single point (40 atoms, 4 k-points, spin-polarised): 15 min on 16 vCPUs (Intel Xeon)"}, {"method": "r²SCANh", "program": "our DFT code", "values": {"formation energy": -0.758}, "volume_above_measured_percent": 1.5, "magnetic_order": "antiferromagnetic", "vCPU_hours": 15, "longest_run": "Our DFT code, r²SCANh single point (80 atoms, 2 k-points, spin-polarised): 7.9 min on 32 vCPUs (AMD EPYC)"}, {"method": "HSE06, corrected for spin–orbit coupling", "program": "our DFT code", "structure_from": "HSE06", "spin_orbit_shift_from": {"formation energy": "r²SCAN+SOC in our DFT code"}, "values": {"formation energy": -0.69}, "vCPU_hours": 12, "longest_run": "Our DFT code, r²SCAN+SOC single point with band energies (80 atoms, 6 k-points, bands at 10 k-points): 44 min on 16 vCPUs (AMD EPYC)"}]}, "without_a_value": [{"methods": ["AM05 in VASP"], "why": "It ran, and gave no value of this that we count. Its report says: Elemental O couldn't be calculated in AM05, so there is no formation energy."}, {"methods": ["r²SCAN in ABINIT"]}, {"methods": ["r²SCAN-L in VASP"], "why": "Our set-up doesn't run it."}, {"methods": ["OFR2 in VASP"], "why": "Our set-up doesn't run it."}], "notes_on_the_results": {"notes_on_several_methods": [{"methods": ["BLYP", "PBE", "revPBE", "RPBE", "B3LYP"], "note": "Its relaxation moved far from the starting structure, so its bonding may differ from the real crystal's."}, {"methods": ["r²SCAN", "r²SCAN+D3", "r²SCAN+D4", "r²SCAN+rVV10", "r²SCAN+rVV10, corrected for spin–orbit coupling", "r²SCAN, corrected for spin–orbit coupling"], "note": "r²SCAN binds monovalent Cu in oxides too weakly against divalent Cu and the metal."}]}}